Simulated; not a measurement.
{"formula": "NiMn2S4", "space_group": "Fd-3m", "property": "electric field gradients and quadrupole couplings", "method": {"name": "r²SCAN", "program": "dft", "known_error": "In our tests on 74 crystals, none a known magnet or with a U, 83 quadrupole couplings lay typically 10% from the measured ones, but small ones can be far off, and in four salts with nearly degenerate d orbitals Fe's Mössbauer splittings were mostly 1.6 to 3 times too large."}, "notes": ["The gradients are for atoms at rest. Vzz is the tensor's principal value of largest size. A coupling is the size of eQVzz/h, for the isotope's tabulated quadrupole moment Q (Stone, IAEA, INDC(NDS)-0833, 2021).", "The gradients are those of the magnetic state, whose order, uneven filling of the orbitals or slight distortion can give a site a gradient or an asymmetry that the structure's symmetry forbids. Where it makes a site's atoms differ, the largest is given. An NQR line leaves out the hyperfine field of that order, which would split it.", "The remaining notes are on the crystal's structure and ground state.", "Without a U, r²SCAN can turn an insulating sulfide or selenide with moments into a metal, as r²SCAN did GaV₄S₈ in our tests, though most such metals had no gap in HSE06 either.", "r²SCAN can give a metal moments that are too large, or that the real one lacks, and can choose the wrong order."], "caution": "Some of these results are doubtful; see the notes after them.", "structure": {"origin_choice": 2, "cell": {"a": 9.809}, "sites": [["Ni", "8a", 0.125, 0.125, 0.125], ["Mn", "16d", 0.5, 0.5, 0.5], ["S", "32e", 0.2543, 0.2543, 0.2543]], "relaxed_in": "r²SCAN", "starting_structure": "a calculated one, made by putting other elements into a structure from the Materials Project or the Crystallography Open Database and relaxing it with the learned potential PET-OMat"}, "values": {"sites": {"Ni": {"Vzz_1e21_V_per_m2": 0.0}, "Mn": {"Vzz_1e21_V_per_m2": 0.13, "asymmetry": 0.0, "Vzz_axis": "along ⟨111⟩", "isotope": "55Mn", "quadrupole_coupling_size_MHz": 1.04, "highest_NQR_line_MHz": 0.312}, "S": {"Vzz_1e21_V_per_m2": 1.21, "asymmetry": 0.0, "isotope": "33S", "quadrupole_coupling_size_MHz": 2.03, "highest_NQR_line_MHz": 1.02}}}, "ground_state": {"method": "r²SCAN", "program": "dft", "energy_above_hull_meV_per_atom": 3, "magnetic_order": "ferrimagnetic"}, "notes_on_the_results": {"notes": ["At Mn, a coarser mesh of k-points changes the gradient by 13%.", "Among the atoms of Mn, Vzz lies along 4 different directions.", "By Löwdin's projections, Mn's d orbitals hold 5.38 electrons, and dxy + dx²−y² − (dxz + dyz)/2 − dz² is −0.01, with z along the axis of Vzz. These counts move charge from anions to cations, so they compare only between sites with like neighbours, and to about 0.03 electron. A positive imbalance makes Vzz more positive, but uneven p orbitals, which aren't counted, often outweigh it.", "At S, a coarser mesh of k-points may change the gradient by up to a quarter, or by 0.04 × 10²¹ V/m² where it is small.", "The remaining notes are on the crystal's structure and ground state.", "Learned potentials relaxed some other structures of this formula and put them higher, and DFT didn't calculate them, so one may still be lower."]}, "run_times": {"this_property": ["r²SCAN single point with electric field gradients (14 atoms, 9×9×9 k-mesh, spin-polarised): 25 s on 16 vCPUs (AMD EPYC).", "r²SCAN single point with electric field gradients (14 atoms, 7×7×7 k-mesh, spin-polarised): 45 s on 4 vCPUs (AMD EPYC).", "r²SCAN single point (14 atoms, 7×7×7 k-mesh, spin-polarised): 48 s on 4 vCPUs (AMD EPYC).", "Together these used 13 vCPU-minutes."]}}